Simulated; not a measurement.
{"formula": "Cr", "space_group": "Im-3m", "property": "relaxed structure and ground state", "method": {"name": "rVV10", "program": "VASP 6.6.1", "in_general": "The crystal is relaxed with density functional theory in VASP, a plane-wave PAW code, using rVV10, a nonlocal van der Waals functional, with spin. DFT starts from a learned potential's guess (PET-MAD or PET-OMat) where that lies near the starting structure, and from the starting structure too where the guess goes far. A few collinear magnetic orders are tried wherever a moment survives, and the relaxation keeps the starting symmetry unless such an order lowers it. All this is at 0 K, for perfectly ordered crystals, without zero-point energy, spin–orbit coupling or a Hubbard U. VASP gives the energies, forces and stresses, and our own optimiser moves the atoms and the cell, with the stress corrected for the finite cutoff.", "caveats": ["This functional's exchange is a GGA's, which makes a magnetic insulator's gap far too narrow, or closes it. In our test rev-vdW-DF2 gave NiCl₂ 1.0 eV, where HSE06 gave 4.2."]}, "notes": ["This functional's exchange is a GGA's, which makes a magnetic insulator's gap far too narrow, or closes it. In our test rev-vdW-DF2 gave NiCl₂ 1.0 eV, where HSE06 gave 4.2."], "values": {"volume_Å3_per_atom": 11.82, "density_g_per_cm3": 7.3, "formation_energy_eV_per_atom": 0.0, "band_gap_eV": 0.0, "magnetic_order": "antiferromagnetic", "net_spin_moment_μB_per_formula_unit": 0.0, "largest_atomic_spin_moment_μB": 0.75}, "structure": {"cell": {"a": 2.87}, "sites": [["Cr", "2a", 0, 0, 0]], "relaxed_in": "rVV10", "starting_structure": "a measured one from the Crystallography Open Database", "before_relaxation": {"space_group": "Im-3m", "cell": {"a": 2.884}, "sites": [["Cr", "2a", 0, 0, 0]]}}, "measured": ["Measured at an unlisted temperature: a = 2.884 Å (National Bureau of Standards (U.S.), Circular 539, 5, 1955; COD 5000220). The relaxed volume is 1.4% smaller."], "notes_on_the_results": {"notes": ["Relaxed Cr: space group Im-3m, 1 atom in the primitive cell, 11.82 Å³ per atom, 7.30 g/cm³", "Neighbours: Cr has 14 Cr (8 at 2.49 and 6 at 2.87 Å).", "Formation energy: 0.000 eV per atom, from antiferromagnetic bcc Cr (space group Im-3m).", "Magnetism: undecided, since the lowest states are too close to rank with confidence. The results here are for one of them, which is antiferromagnetic, with no net moment. Spins are opposed in all of the Cr–Cr pairs at 2.49 Å and in none at 2.87 Å. The spins form alternating (100) layers, 1.4 Å apart. The moments within atomic spheres, whose radii are about 0.4 of each atom's shortest bond and so grow with it, are Cr ±0.75 μB. DFT often gives a metal weak moments that the real one lacks, so these may not be real.", "This is the lowest state found from ten collinear starts. On the structure relaxed from parallel spins, rougher runs with fewer k-points give the states these energies in meV per Cr, by the share of Cr–Cr pairs that are opposed: this order (all at 2.48 Å), −2.0; no moments, 0. With each relaxed and with the full k-points, this state lies 4.2 meV per Cr below the state without moments.", "Band gap (rVV10): none, so it is a metal. The density of states at the Fermi level, averaged over about 0.1 eV, is 0.41 per eV per atom."]}, "run_times": {"this_calculation": ["VASP, rVV10 single point, 13 runs (light settings): from 10 s (1 atom, 15×15×15 k-mesh) to 80 s (4 atoms, 1,024 k-points, spin-polarised) on 16 vCPUs, summing to 6.3 min.", "The learned potential PET-OMat, finite-difference Hessian to precondition DFT's relaxation, 8 runs: from 9 s to 12 s (both of those: 2 atoms) on 4 vCPUs (AMD EPYC), summing to 82 s.", "VASP, rVV10 relaxation, 8 runs: from 19 s (1 atom, 16×16×16 k-mesh, 2 steps) to 3.0 min (2 atoms, 2,048 k-points, spin-polarised, 6 steps) on 16 vCPUs, summing to 10 min.", "VASP, rVV10 single point with band energies (2 atoms, 4,394 k-points, bands at 176 k-points, spin-polarised): 74 s on 16 vCPUs (AMD EPYC).", "Together these used 4.9 vCPU-hours."]}}